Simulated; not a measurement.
{"formula": "ScSb", "space_group": "Fm-3m", "property": "optical response and colour of a metal", "method": {"name": "r²SCAN+rVV10", "program": "dft", "known_error": "In our tests on 21 metals, its reflectance near 633 nm missed the measured one by 4 percentage points in the median, but by 19 to 28 in copper, TiN and AuAl₂, and in an earlier test by 38 in VN."}, "notes": ["The spectrum is that of independent particles, without local fields or spin–orbit coupling. The free electrons' damping isn't calculated, but taken as 0.1 eV. The transitions between bands are smeared by 0.1 eV, and their lifetimes, which would smooth peaks and dips, are left out.", "A reflectance is a flat surface's at normal incidence, and the colour is that of its mirror reflection in daylight. They and ε are means over polarisations. The film is free-standing and has that mean ε, and the sunlight is AM1.5G. The sphere is far smaller than the wavelength, and a value for a range is a mean over photon energy.", "The lowest plasmon is taken as the first energy at which ε₁ rises through zero with an ε₂ under 2, or under 5 if that zero is sharp. The strongest peak of energy loss can lie far higher. Over 8 eV ε₁ often grazes zero, so the plasmon can be many eV wide, and another zero could have counted. Its energy hasn't been tested against measurement."], "structure": {"cell": {"a": 5.86}, "sites": [["Sc", "4a", 0, 0, 0], ["Sb", "4b", 0.5, 0.5, 0.5]], "relaxed_in": "r²SCAN+rVV10", "starting_structure": "a measured one from the Crystallography Open Database"}, "values": {"unscreened_plasma_energy_of_free_electrons_eV": 2.72, "lowest_plasmon_eV": 15.69, "interband_onset_eV": null, "reflectance_percent": {"450 nm": 44, "550 nm": 44, "633 nm": 45, "650 nm": 45}, "permittivity_at_633_nm": {"ε1": 7.9, "ε2": 16}, "interband_ε2": {"0.5 eV": 4.3, "0.75 eV": 3.9, "1 eV": 14, "1.25 eV": 17, "1.5 eV": 17, "2 eV": 16, "3 eV": 14, "5 eV": 6.8}, "colour_CIELAB": {"L*": 72, "a*": 1, "b*": 0, "C*": 1}, "sunlight_absorbed_by_an_opaque_piece_percent": 55, "daylight_through_a_10_nm_film_percent": 29, "absorption_of_a_small_sphere_in_water_um2_per_um3": {"400 to 700 nm": 13, "700 to 1350 nm": 4.4}, "mean_interband_ε2_from_800_to_2500_nm": 12}, "ground_state": {"method": "r²SCAN+rVV10", "program": "dft", "energy_above_hull_meV_per_atom": 0, "magnetic_order": "none"}, "notes_on_the_results": {"notes": ["The mean ε₁ first rises through zero at 0.59 eV, but with an ε₂ of 5.9 that is too damped to count as a plasmon. The lowest zero that is sharp, or has little loss, is the plasmon at 15.69 eV.", "Up to 8 eV, the mean ε₂ of the transitions between bands has local peaks of 18 at 1.4 eV, 9.4 at 6.1 eV and 7.4 at 7.3 eV. It is already over 1 at 0.3 eV, the lowest energy that is looked at, so no onset is given. A clear window, in which it stays under 1 just above the plasmon, is looked for only where the plasmon lies under 5 eV.", "Between 0.5 and 5 eV, a small sphere of it in water absorbs with its most prominent peak at 0.57 eV, where its cross-section for each volume is 8.9 μm² per μm³ and ε is −2.2 + 6.6i. By 5 eV that cross-section has risen further, to 70. The sphere's plasmon needs ε₁ near −3.5 and a small ε₂."]}, "run_times": {"this_property": ["r²SCAN+rVV10 single point with independent-particle optics (2 atoms, 11×11×11 k-mesh, 20 empty bands): 14 s on 4 vCPUs (AMD EPYC)."]}}